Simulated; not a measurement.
{"formula": "ScAlN2", "space_group": "Pmc2_1", "property": "elastic stiffness", "method": {"name": "r²SCAN, from the stresses under strains of about 1% with the atoms relaxed, at 0 K", "program": "dft", "known_error": "In our tests of r²SCAN on semiconductors and insulators without moments, the bulk modulus was typically 6% from the measured one (167 crystals), and the shear modulus 4%, mostly too high (57)."}, "notes": ["The constants are the independent ones, in Voigt's notation, with x along a and y in the plane of a and b.", "The first three moduli are a polycrystal's, as Hill's means of Reuss's and Voigt's bounds, and they give the sound speeds and the Debye temperature. The hydrostatic bulk modulus is a single crystal's, in the limit of zero pressure. The minimum conductivity is Cahill's estimate of what vibrations alone would carry in the same solid fully disordered, at high temperature, and isn't the crystal's.", "An elastically stable crystal can still have unstable vibrations.", "The remaining notes are on the crystal's structure and ground state.", "The gap in r²SCAN is typically 20 to 30% too narrow, by our tests."], "caution": "Some of these results are doubtful; see the notes after them.", "values": {"bulk_modulus_GPa": 159, "shear_modulus_GPa": 56.7, "young_modulus_GPa": 152, "poisson_ratio": 0.34, "elastically_stable": true, "elastic_constants_GPa": {"C11": 291, "C12": 138, "C13": 125, "C22": 301, "C23": 154, "C33": 146, "C44": 115, "C55": 96.4, "C66": 27.9}, "density_g_per_cm3": 3.42, "hydrostatic_bulk_modulus_GPa": 143, "bulk_modulus_bounds_GPa": [143, 175], "shear_modulus_bounds_GPa": [44.2, 69.1], "universal_anisotropy_index": 3.0, "bulk_over_shear_modulus": 2.8, "young_moduli_along_x_y_z_GPa": [183, 137, 53.5], "linear_compressibilities_along_x_y_z_per_TPa": [0.78, -0.46, 6.7], "longitudinal_sound_speed_km_per_s": 8.28, "transverse_sound_speed_km_per_s": 4.07, "mean_sound_speed_km_per_s": 4.57, "debye_temperature_K": 592, "minimum_lattice_thermal_conductivity_W_per_m_K": 1.7}, "structure": {"cell": {"a": 3.323, "b": 5.904, "c": 4.952}, "sites": [["Sc", "2a", 0, 0.1755, 0], ["Al", "2b", 0.5, 0.3403, 0.4814], ["N", "2a", 0, 0.1831, 0.5643], ["N", "2b", 0.5, 0.3594, 0.1015]], "relaxed_in": "r²SCAN", "starting_structure": "an ordered model of a disordered alloy, made by putting other elements into a structure from the Materials Project or the Crystallography Open Database and relaxing it with the learned potential PET-OMat"}, "ground_state": {"method": "r²SCAN", "program": "dft", "energy_above_hull_meV_per_atom": 197, "magnetic_order": "none"}, "notes_on_the_results": {"notes": ["The crystal is so anisotropic that its polycrystal's shear modulus, and what follows from that, is only a rough guide.", "The remaining notes are on the crystal's structure and ground state.", "Another structure of this formula, one from the Materials Project in space group Pna2_1, lies 20 meV per atom below the crystal."]}, "run_times": {"this_property": ["r²SCAN relaxation in a fixed cell for the elastic constants, 6 runs (8 atoms, 200 k-points): from 7 s to 11 s (both of those: 4 steps) on 16 vCPUs (AMD EPYC), summing to 57 s.", "r²SCAN relaxation in a fixed cell for the elastic constants (8 atoms, 200 k-points, 2 steps): 12 s on 4 vCPUs (AMD EPYC).", "Together these used 16 vCPU-minutes."]}}